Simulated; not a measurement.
{"formula": "Gd3InS6", "space_group": "Pnnm", "property": "altermagnetism and spin splitting", "method": {"name": "r²SCAN", "program": "dft", "known_error": "Its classing of a given order agreed with a second analysis for all 137 antiferromagnets in our tests, so it is as sure as the calculated order and structure."}, "notes": ["The remaining notes are on the crystal's structure and ground state.", "The gap in r²SCAN is typically 20 to 30% too narrow, by our tests.", "r²SCAN can choose the wrong magnetic order, or give one to a crystal that really has none."], "caution": "Some of these results are doubtful; see the notes after them.", "values": {"is_altermagnet": false, "largest_spin_moment_within_a_sphere_μB": 6.99, "best_other_order_less_best_altermagnet_meV_per_magnetic_atom": -0.5}, "structure": {"cell": {"a": 13.612, "b": 16.549, "c": 3.884}, "sites": [["Gd", "4g", 0.2481, 0.1067, 0], ["Gd", "4g", 0.311, 0.8541, 0], ["Gd", "4g", 0.4602, 0.2763, 0], ["In", "2a", 0, 0, 0], ["In", "2c", 0, 0.5, 0], ["S", "4g", 0.1114, 0.2536, 0], ["S", "4g", 0.1122, 0.8837, 0], ["S", "4g", 0.1822, 0.7129, 0], ["S", "4g", 0.1909, 0.4797, 0], ["S", "4g", 0.4048, 0.585, 0], ["S", "4g", 0.4799, 0.1041, 0]], "relaxed_in": "r²SCAN", "starting_structure": "a calculated one from the Materials Project"}, "ground_state": {"method": "r²SCAN", "program": "dft", "energy_above_hull_meV_per_atom": 0, "magnetic_order": "antiferromagnetic"}, "notes_on_the_results": {"notes": ["In the calculated order, spins are opposed in all of the Gd2–Gd3 pairs at 3.79 Å and in none of the Gd1–Gd1 pairs at 3.88 Å. An element's sites are numbered as they come in the structure. The real crystal's pattern can be another.", "It isn't an altermagnet, since an inversion takes one spin's atoms to the other's, which makes the two spins' bands the same at every k-point. Of the orders that were searched, the best altermagnet lies within 0.5 meV per Gd of it, which is too close to rank. That compares the best order of each sort on the structure and k-points of the search's rougher runs, and so leaves out what each gains by relaxing.", "The remaining notes are on the crystal's structure and ground state.", "The crystal's relaxation began in space group P2_12_12 with 40 atoms in the primitive cell, and ended within 0.03 Å of the higher symmetry of space group Pnnm."]}}